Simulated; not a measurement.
{"formula": "RhTe2Br", "space_group": "C2/m", "property": "refractive index and optical absorption", "method": {"name": "r²SCAN+rVV10 by independent particles, moved to HSE06's gap, without excitons, local fields, phonons or spin–orbit coupling", "program": "dft", "known_error": "In our tests on 54 crystals with direct gaps over 1.2 eV, it missed the refractive index measured below the gap by 3% on average, while Abbe numbers were about a quarter too high, and absorption near the edge was often only half the measured."}, "notes": ["Local fields would lower the index and the absorption most for light polarised perpendicular to its layers. In our tests on four layered semiconductors, that index less the one within the layers was 0.2 to 0.6 too high, so a large birefringence may be half the real one, and a small one many times too small or of the wrong sign. If p, d or f levels of Te form a band edge, spin–orbit coupling mixes them, which can brighten a weak or forbidden transition, though not one that parity forbids.", "The onsets share the error of HSE06's gap. In our tests on 13 compounds of Ru, Rh or Os without moments, to which it gave under 2.3 eV, HSE06's gap was always wider than the measured one, by 0.35 eV on average.", "Coordinates of k are in the reciprocal axes of the conventional cell."], "caution": "Some of these results are doubtful; see the notes after them.", "structure": {"cell": {"a": 12.869, "b": 3.831, "c": 9.12, "beta": 104.21}, "sites": [["Rh", "4i", 0.1855, 0, 0.3145], ["Te", "4i", 0.1765, 0, 0.5991], ["Te", "4i", 0.1763, 0, 0.0264], ["Br", "4i", 0.4601, 0, 0.7478]], "relaxed_in": "r²SCAN+rVV10", "starting_structure": "a calculated one from the Alexandria database"}, "values": {"refractive_index_at_long_wavelengths": 3.62, "electronic_permittivity": 13.1, "refractive_index_at_589_nm": 4.56, "refractive_index_at_589_nm_by_polarisation": {"at 27° from a": 3.35, "along b": 4.62, "at 13° from c": 5.52}, "birefringence_at_long_wavelengths": 0.67, "birefringence_at_589_nm": 2.175, "abbe_number": null, "onset_of_direct_absorption_at_1_per_μm_eV": 1.27, "onset_above_band_gap_eV": 0.7, "onset_of_direct_absorption_at_10_per_μm_eV": 1.71, "direct_absorption_at_589_nm_per_μm": 29, "efficiency_of_an_ideal_solar_cell_0.5_μm_thick_by_direct_absorption_percent": 9.9}, "ground_state": {"method": "r²SCAN+rVV10", "program": "dft", "energy_above_hull_meV_per_atom": 32, "magnetic_order": "none"}, "notes_on_the_results": {"notes": ["Every transition is moved up by 0.30 eV, which makes the least direct gap 1.25 eV, as in HSE06. The band gap in HSE06 is 0.57 eV, and without phonons nothing is absorbed between the two.", "The transition across r²SCAN+rVV10's least direct gap, at the zone-boundary point k = (1, 0, −0.5), is weak: its Kane energy 2|p|²/m is 0.53 eV, as a mean over polarisations. The first transition at that point whose mean Kane energy is 1 eV or more lies 1.18 eV higher.", "The polarisations' onsets lie close together: their spread, from where one reaches 1 per μm to where all do, is 0.06 eV.", "Up to 8 eV, the mean ε₂, smoothed by 0.1 eV, has a peak of 19 at 2.4 eV.", "Light of 589 nm lies above the direct gap, so the index there is the real part of a complex one, which we haven't tested and which can change fast with the wavelength. The mean index doesn't rise from 656 nm to 486, where it is 4.74 and 3.82, so it has no Abbe number.", "Sunlight (AM1.5G) offers 63.7 mA/cm² above the band gap of 0.57 eV, of which a film 500 nm thick on a mirror, with no reflection at its front, absorbs 36.9 by direct transitions. With only the radiative loss of a perfect absorber with that gap, a film's efficiency would be 9.9%. With so indirect a gap a real film also absorbs with a phonon's help, as silicon does, and could be far more efficient.", "Spin–orbit coupling, which is left out, narrows the least direct gap by 0.17 eV, and may move the onsets by as much.", "The remaining notes are on the crystal's structure and ground state.", "In r²SCAN+rVV10, a gap as narrow as this crystal's is often half the real one, or less."]}, "run_times": {"this_property": ["HSE06 single point with band energies (8 atoms, 96 k-points, bands at 7 k-points): 45 s on 16 vCPUs (Intel Xeon).", "HSE06 single point (8 atoms, 96 k-points): 26 s on 16 vCPUs (Intel Xeon).", "r²SCAN+rVV10 single point with independent-particle optics (8 atoms, 144 k-points, 72-point k-mesh for the optics, 106 bands, k·p interpolation between the k-points): 65 s on 4 vCPUs (Intel Xeon).", "r²SCAN+rVV10 single point with independent-particle optics (8 atoms, 144 k-points, 1 k-point for the optics, 23 empty bands): 36 s on 4 vCPUs (Intel Xeon).", "Together these used 26 vCPU-minutes."]}}